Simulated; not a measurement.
{"formula": "BaS", "space_group": "Fm-3m", "property": "the elastic constants, and the bulk, shear and Young's moduli", "method": {"name": "small strains, starting from the crystal as relaxed in RPBE", "program": "our DFT code", "run_in": "RPBE", "as_run": ["Our DFT code strained the relaxed crystal, in RPBE."], "in_general": "The cell is strained slightly along each independent direction, its atoms are relaxed, and the elastic constants are read from the stresses, in the ground state's own method and magnetic order. The moduli are Hill's means for a dense polycrystal at 0 K. They say how a perfect crystal gives at first, and nothing of when it yields or breaks. Our DFT code, VASP or ABINIT gives the forces and stresses, and our own scripts fit the constants to them. Outside our DFT code they also relax the atoms, and they correct VASP's stress for its cutoff."}, "notes": ["Our DFT code strained the relaxed crystal, in RPBE."], "structure": {"cell": {"a": 6.513}, "sites": [["Ba", "4a", 0, 0, 0], ["S", "4b", 0.5, 0.5, 0.5]], "relaxed_in": "RPBE", "starting_structure": "a measured one from the Crystallography Open Database"}, "values": {"bulk_modulus_in_GPa": 37, "shear_modulus_in_GPa": 23, "Young's_modulus_in_GPa": 56}, "notes_on_the_results": {"notes": ["Elastic constants in GPa (atoms relaxed under strains of about 1%): C₁₁ = 76.4, C₁₂ = 17.3, C₄₄ = 18.9.", "A polycrystal, by Hill's mean: bulk modulus 37.0 GPa, shear modulus 22.6 GPa, Young's modulus 56.4 GPa, Poisson's ratio 0.25."]}, "run_times": {"this_calculation": ["Our DFT code, RPBE relaxation in a fixed cell for the elastic constants, 2 runs (2 atoms, 7×7×7 k-mesh, 1 step): 2 s each on 4 vCPUs (Intel Xeon)."]}}